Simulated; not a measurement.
{"formula": "Ge3Si13", "space_group": "P1", "property": "electronic permittivity and Born charges", "method": {"name": "HSE06 perturbation theory, with the ions held, on the structure from r²SCAN", "program": "dft", "known_error": "In our tests of HSE06 on 19 crystals without moments, the electronic permittivity was typically 2% from the measured one, and at worst 35% too low."}, "notes": ["The structure's stability wasn't tested in HSE06."], "caution": "Some of these results are doubtful; see the notes after them.", "structure": {"cell": {"a": 6.714, "b": 8.667, "c": 12.257, "alpha": 106.43, "beta": 90, "gamma": 104.97}, "sites": [["Ge", "1a", 0, 0, 0], ["Ge", "1a", 0.0032, 0.497, 0.2536], ["Ge", "1a", 0.1283, 0.8701, 0.1274], ["Ge", "1a", 0.1905, 0.0639, 0.3193], ["Ge", "1a", 0.3793, 0.6246, 0.8759], ["Ge", "1a", 0.8143, 0.4341, 0.9385], ["Si", "1a", 0.0653, 0.1853, 0.6891], ["Si", "1a", 0.0655, 0.6875, 0.4431], ["Si", "1a", 0.13, 0.3708, 0.8758], ["Si", "1a", 0.1901, 0.5599, 0.5647], ["Si", "1a", 0.2516, 0.7503, 0.7496], ["Si", "1a", 0.2558, 0.2512, 0.0017], ["Si", "1a", 0.3173, 0.9346, 0.4436], ["Si", "1a", 0.3197, 0.4359, 0.189], ["Si", "1a", 0.3789, 0.1247, 0.6286], ["Si", "1a", 0.4431, 0.3147, 0.3156], ["Si", "1a", 0.4449, 0.8107, 0.0662], ["Si", "1a", 0.5025, 0.9987, 0.7522], ["Si", "1a", 0.5033, 0.4998, 0.5024], ["Si", "1a", 0.5612, 0.1819, 0.9396], ["Si", "1a", 0.566, 0.6866, 0.1912], ["Si", "1a", 0.6273, 0.3732, 0.626], ["Si", "1a", 0.6268, 0.8721, 0.3786], ["Si", "1a", 0.6854, 0.0616, 0.0664], ["Si", "1a", 0.6932, 0.5614, 0.8108], ["Si", "1a", 0.7492, 0.2452, 0.2538], ["Si", "1a", 0.7527, 0.7488, 0.5031], ["Si", "1a", 0.8139, 0.937, 0.6888], ["Si", "1a", 0.8719, 0.123, 0.3798], ["Si", "1a", 0.8734, 0.6217, 0.1282], ["Si", "1a", 0.9395, 0.8102, 0.8105], ["Si", "1a", 0.9394, 0.3113, 0.5655]], "relaxed_in": "r²SCAN", "starting_structure": "a calculated one from the Open Quantum Materials Database"}, "values": {"electronic_permittivity": null, "refractive_index": null, "principal_refractive_indices": null, "birefringence": null, "reflectance_below_the_gap": null, "electronic_polarisability_Å3_per_formula_unit": null, "electronic_permittivity_tensor": null, "born_charges_e": null}, "ground_state": {"method": "r²SCAN", "program": "dft", "energy_above_hull_meV_per_atom": 5, "magnetic_order": "none"}, "notes_on_the_results": {"notes": ["Those differ slightly, which adds to the error of any difference between the runs, and can by itself fail a check.", "The numbers that follow are only as calculated, and are too unsure to count as results. The response to a field didn't converge with the k-points of our usual mesh, and no finer one was run.", "Electronic permittivity ε∞, with the ions held: principal values of 11.07, 11.16 and 11.29, with a mean of 11.17. Well below the gap and above the vibrations, the mean gives a refractive index of 3.343, and the birefringence is 0.033.", "Born charges in e, as means over directions, with their range over an element's sites: Ge +0.04 to +0.11, Si −0.08 to +0.03.", "Where the gap without exact exchange is narrow or closed, as it is here, HSE06's electronic permittivity can be far off.", "The remaining notes are on the crystal's structure and ground state.", "At its size, the gap in r²SCAN is typically 20 to 40% too narrow, by our tests, and can be under half the real one."]}, "run_times": {"this_property": ["HSE06 single point (32 atoms, 18 k-points): 98 s on 16 vCPUs (Intel Xeon).", "HSE06 DFPT permittivity and Born charges with their ground state (32 atoms, 18 k-points): 47 min on 32 vCPUs (Intel Xeon).", "r²SCAN DFPT permittivity and Born charges with their ground state (32 atoms, 18 k-points): 4.4 min on 16 vCPUs (Intel Xeon).", "r²SCAN DFPT permittivity and Born charges with their ground state (32 atoms, 40 k-points, 140-point k-mesh for the density and further k-points of its own for the field's response): 11 min on 16 vCPUs (Intel Xeon).", "Together these used 30 vCPU-hours."]}}